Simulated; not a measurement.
{"material": "amorphous B₆₃H₃₇ at 1.766 g/cm³", "family": "covalent amorphous films", "design": {"base": "B", "second": "H", "second_percent": 37, "third": null, "third_percent": 0, "fourth": null, "fourth_percent": 0, "packing": 90}, "nominal_atomic_percent": {"B": 63.0, "H": 37.0}, "method": "One cell of this glass, which learned potentials quenched from the melt and DFT then relaxed. One cell's values scatter about the glass's. Springs hindered gas molecules from forming while it was hot, and where there is Si they also hinder any O from bonding to C or H. The density is an input. So fast a quench leaves far more dangling bonds than a real film has, and the composition may really crystallise or unmix. VASP then calculated the cells in r²SCAN+rVV10 at one k-point, without spin. A cell counts as relaxed if no force is over 0.15 eV/Å. A learned potential proposes how the ions follow a strain or a field, and directions in which it slides are pinned. That can leave one cell's modulus a fifth too high. The moduli are Voigt's averages, an upper bound. Neighbours are counted within 0.4 Å of the sum of their covalent radii but not across four-membered rings, and their means are over the atoms other than hydrogen. The mean bond length averages each kind of bond's median, and leaves out bonds to hydrogen. The formation energy is from the elements' crystals and molecules, whose runs had their own cutoff and k-meshes, with no correction. The electrons' responses are plain r²SCAN's. The spectrum is of independent electrons on a finer mesh, with the empty bands raised by HSE06's shift. The index is at 633 nm, from ε∞ in a finite field, with that spectrum's dispersion. A defect's absorption can pull a cell's index below √ε∞.", "check_against_measurements": {"summary": "Against measurements on deposited films, at their measured densities, this method's mean error, and its root-mean-square error in a change, were: Young's modulus 15% high and 31% (9 cases, and 4 with no value); index 31% high and 76% (10 cases, and 7 with no value); dielectric constant κ 4% low and 23% (13 cases, and 1 with no value). Over amorphous materials of all sorts, they were 1% high and 2% for 50 bond lengths, and 1% high and 13% for 53 coordination numbers. The index did no better than predicting no change. No formation energy or thermal conductivity was compared.", "properties": {"Young's modulus": {"bar": "missed, with an error in a change of 31%, against a bar of 22% and 143% for predicting no change", "least_change_taken_as_resolved": "37%"}, "dielectric constant κ": {"bar": "missed, with an error in a change of 23%, against a bar of 15% and 40% for predicting no change", "least_change_taken_as_resolved": "27%"}, "mean bond length": {"bar": "missed, with an error in a change of 2.7% among films, against a bar of 2% and 22% for predicting no change", "least_change_taken_as_resolved": "4%"}, "mean coordination number": {"bar": "missed, with an error in a change of 13% (15% among films), against a bar of 10% and 69% for predicting no change", "least_change_taken_as_resolved": "17%"}}, "failed": {"refractive index": "an error in a change of 76%, against a bar of 3.5% and 18% for predicting no change"}}, "atoms_in_the_cell": {"B": 86, "H": 50}, "density_g_per_cm3": 1.766, "youngs_modulus_gpa": 143.128, "mean_coordination": 6.105, "mean_bond_length_angstrom": 1.769, "formation_energy_ev_per_atom": 0.063, "pressure_gpa": 8.164, "bulk_modulus_gpa": 94.025, "shear_modulus_gpa": 57.422, "hse06_gap_between_levels_at_gamma_ev": 0.487, "failures": ["It gave no response to a field. Its ε∞ was very uneven or far too large, as a level in the gap can make it, and is left out."], "structure_from_the_learned_potential": {"cubic_cell_side_angstrom": 9.731, "positions_angstrom": {"B": [[2.809, 2.737, 0.453], [6.397, 8.777, 9.128], [5.823, 7.174, 8.662], [5.738, 4.8, 5.284], [9.588, 7.174, 4.024], [6.243, 2.269, 4.055], [2.066, 3.826, 1.703], [5.775, 9.058, 2.836], [5.282, 3.643, 4.094], [2.334, 1.058, 0.993], [9.708, 8.364, 7.878], [4.137, 7.16, 8.941], [7.716, 1.982, 4.797], [4.826, 2.524, 6.64], [5.245, 4.301, 6.811], [4.084, 9.388, 2.807], [7.855, 8.561, 0.26], [5.56, 0.269, 8.166], [0.872, 8.83, 6.25], [0.49, 4.392, 1.223], [3.569, 9.73, 1.223], [9.202, 1.602, 1.632], [4.31, 3.796, 5.492], [7.696, 1.485, 6.439], [7.62, 6.81, 9.078], [3.556, 8.524, 0.018], [7.622, 8.048, 1.938], [0.366, 5.094, 6.016], [1.674, 7.85, 7.456], [9.0, 1.329, 9.542], [0.178, 3.473, 5.811], [8.203, 7.099, 5.063], [6.195, 1.26, 5.515], [8.479, 7.857, 6.605], [8.025, 2.496, 0.668], [8.305, 3.051, 5.967], [4.667, 7.359, 7.335], [9.181, 8.523, 5.091], [6.25, 1.595, 7.353], [0.739, 2.853, 2.514], [6.31, 8.951, 1.12], [2.049, 7.477, 5.864], [5.997, 3.21, 7.76], [5.173, 0.495, 1.689], [0.133, 5.366, 7.671], [3.19, 8.114, 1.928], [8.964, 3.372, 1.819], [1.998, 1.488, 9.152], [7.613, 2.815, 7.525], [5.101, 6.573, 0.474], [1.842, 3.074, 8.579], [8.802, 6.825, 7.925], [0.452, 2.082, 8.419], [8.431, 6.999, 0.874], [2.344, 2.249, 2.205], [1.066, 8.111, 4.683], [7.331, 6.282, 2.021], [9.178, 9.387, 9.208], [7.694, 5.473, 0.492], [3.405, 6.857, 0.649], [0.729, 0.654, 0.428], [6.125, 5.362, 1.196], [7.092, 3.739, 4.617], [3.208, 8.257, 8.003], [8.671, 4.113, 0.327], [4.446, 9.091, 7.031], [4.658, 7.797, 3.175], [8.155, 4.713, 3.737], [1.815, 4.2, 0.074], [5.226, 4.598, 8.469], [0.72, 6.823, 8.368], [1.621, 6.089, 6.921], [5.897, 7.339, 1.993], [4.966, 9.573, 0.093], [4.287, 6.594, 2.053], [6.277, 5.647, 9.263], [1.189, 6.254, 4.823], [8.657, 2.861, 8.827], [3.806, 0.03, 8.485], [8.568, 5.941, 6.43], [7.009, 4.175, 6.423], [9.183, 5.663, 4.705], [0.298, 4.019, 8.801], [4.76, 2.204, 4.902], [6.033, 8.44, 7.49], [1.082, 1.09, 2.154]], "H": [[2.596, 5.452, 7.137], [4.115, 4.585, 8.865], [5.624, 3.402, 8.981], [7.139, 8.404, 6.778], [2.358, 6.368, 0.623], [0.388, 1.581, 7.349], [8.569, 0.867, 2.313], [0.553, 9.11, 0.308], [7.468, 5.34, 6.775], [0.453, 5.46, 1.729], [3.176, 4.122, 5.406], [8.177, 8.614, 2.796], [5.644, 4.39, 1.632], [8.247, 3.846, 2.751], [3.977, 2.837, 0.314], [7.55, 5.751, 3.139], [2.837, 0.932, 8.294], [9.597, 6.994, 0.97], [5.769, 5.932, 4.98], [2.446, 3.347, 7.606], [2.427, 5.092, 9.403], [6.506, 9.342, 3.696], [1.975, 5.689, 4.137], [7.087, 7.197, 4.708], [4.55, 6.556, 6.501], [4.875, 4.015, 3.066], [3.488, 0.145, 3.689], [3.143, 2.19, 3.057], [3.854, 1.523, 4.611], [1.153, 0.254, 6.252], [5.984, 0.118, 5.343], [3.985, 5.613, 2.624], [4.134, 9.482, 5.974], [9.646, 7.173, 2.859], [5.381, 1.643, 1.695], [8.505, 1.486, 4.089], [2.076, 8.005, 2.298], [1.073, 6.691, 9.473], [6.441, 1.849, 2.988], [8.399, 0.583, 6.712], [6.87, 2.34, 0.844], [2.7, 4.584, 2.339], [3.16, 7.534, 5.503], [1.045, 0.299, 3.019], [8.695, 9.49, 4.637], [3.858, 2.116, 7.165], [4.523, 7.435, 4.287], [0.597, 3.077, 3.676], [1.689, 8.751, 3.929], [1.053, 2.714, 5.602]]}}, "structure_relaxed_by_dft": {"cubic_cell_side_angstrom": 9.731, "positions_angstrom": {"B": [[2.765, 2.694, 0.62], [6.206, 8.783, 9.132], [5.812, 7.177, 8.503], [5.861, 4.813, 5.288], [9.608, 7.148, 3.98], [6.32, 2.327, 3.999], [1.949, 3.679, 1.911], [5.665, 8.845, 2.855], [5.34, 3.721, 4.059], [2.212, 0.885, 1.022], [0.008, 8.398, 7.916], [4.023, 7.187, 8.793], [7.77, 2.025, 4.791], [4.875, 2.522, 6.592], [5.315, 4.306, 6.805], [3.934, 9.14, 2.848], [7.741, 8.549, 0.241], [5.526, 0.399, 8.189], [0.793, 8.822, 6.231], [0.444, 4.46, 1.308], [3.402, 9.452, 1.269], [9.114, 1.604, 1.612], [4.379, 3.848, 5.475], [7.736, 1.508, 6.436], [7.673, 6.79, 9.028], [3.511, 8.696, 9.491], [7.552, 8.08, 1.957], [0.5, 5.041, 6.059], [1.707, 7.891, 7.438], [8.981, 1.413, 9.465], [0.366, 3.387, 5.817], [8.274, 7.074, 5.097], [6.206, 1.34, 5.514], [8.813, 7.9, 6.544], [7.995, 2.549, 0.664], [8.438, 3.039, 6.02], [4.652, 7.456, 7.217], [9.19, 8.51, 4.982], [6.296, 1.634, 7.339], [0.617, 2.653, 2.619], [6.112, 8.7, 1.077], [2.035, 7.45, 5.85], [6.037, 3.248, 7.809], [5.006, 0.328, 1.745], [0.236, 5.413, 7.715], [3.064, 7.802, 2.142], [8.956, 3.386, 1.864], [1.927, 1.546, 9.243], [7.656, 2.848, 7.525], [5.283, 6.966, 0.427], [1.908, 3.172, 8.745], [8.882, 6.863, 7.911], [0.49, 2.225, 8.44], [8.404, 7.053, 0.845], [2.197, 2.069, 2.308], [1.104, 8.087, 4.64], [7.383, 6.294, 2.048], [9.069, 9.428, 9.196], [7.7, 5.512, 0.48], [3.511, 7.181, 0.554], [0.602, 0.641, 0.444], [6.097, 5.524, 1.205], [7.176, 3.788, 4.608], [3.226, 8.43, 7.858], [8.68, 4.16, 0.382], [4.476, 9.221, 6.962], [4.544, 7.513, 3.201], [8.288, 4.663, 3.746], [1.838, 4.243, 0.313], [5.27, 4.596, 8.521], [0.802, 6.882, 8.442], [1.703, 6.136, 7.021], [5.88, 7.19, 2.081], [4.86, 9.726, 0.074], [4.17, 6.463, 1.91], [6.276, 5.722, 9.242], [1.229, 6.277, 4.756], [8.696, 2.966, 8.836], [3.774, 0.219, 8.36], [8.706, 5.899, 6.437], [7.109, 4.215, 6.39], [9.301, 5.628, 4.727], [0.375, 4.119, 8.892], [4.793, 2.268, 4.845], [6.018, 8.518, 7.459], [0.918, 0.929, 2.163]], "H": [[2.702, 5.545, 7.275], [4.114, 4.592, 8.794], [5.63, 3.427, 9.048], [7.033, 8.513, 6.795], [3.166, 6.321, 9.278], [0.473, 1.768, 7.336], [8.383, 0.86, 2.182], [0.363, 9.098, 0.32], [7.551, 5.367, 6.815], [0.432, 5.519, 1.833], [3.247, 4.206, 5.434], [8.088, 8.673, 2.804], [5.64, 4.512, 1.58], [8.145, 3.82, 2.734], [3.947, 2.756, 0.526], [7.664, 5.744, 3.115], [2.772, 1.065, 8.272], [9.564, 7.136, 0.977], [5.901, 5.964, 5.086], [2.585, 3.409, 7.805], [2.478, 5.212, 0.202], [6.348, 9.227, 3.723], [2.03, 5.725, 4.078], [7.126, 7.13, 4.834], [4.483, 6.693, 6.348], [4.905, 4.121, 3.049], [3.441, 9.708, 3.749], [2.96, 1.966, 3.191], [3.938, 1.55, 4.492], [1.067, 0.251, 6.194], [6.002, 0.201, 5.328], [3.837, 5.355, 2.075], [4.193, 9.599, 5.888], [9.547, 7.172, 2.818], [5.218, 1.452, 2.013], [8.544, 1.512, 4.074], [1.939, 7.529, 2.376], [1.178, 6.802, 9.564], [6.539, 1.923, 2.92], [8.409, 0.576, 6.681], [6.824, 2.382, 0.785], [2.51, 4.395, 2.661], [3.136, 7.636, 5.506], [0.793, 0.046, 2.925], [8.695, 9.496, 4.575], [3.889, 2.124, 7.111], [4.519, 7.069, 4.289], [0.436, 2.835, 3.777], [1.742, 8.77, 3.943], [1.23, 2.613, 5.551]]}}, "run_times": ["melt and quenches on learned NEPs in LAMMPS, and an anneal on PET-MAD-S 1.6, 6 runs (134 to 136 atoms): 7,493 to 7,758 s each on 4 vCPUs (AMD EPYC).", "r²SCAN+rVV10 relaxation in VASP, 5 runs (134 to 136 atoms): 579 to 1,141 s each on 16 vCPUs (AMD EPYC, Intel Xeon).", "r²SCAN response to a field in VASP, 3 runs (134 to 136 atoms): 540 to 1,240 s each on 16 vCPUs (AMD EPYC).", "r²SCAN+rVV10 force constants in VASP, 3 runs (134 to 136 atoms): 637 to 758 s each on 16 vCPUs (AMD EPYC, Intel Xeon).", "r²SCAN+rVV10 elastic constants in VASP, 5 runs (134 to 136 atoms): 800 to 1,317 s each on 16 vCPUs (AMD EPYC, Intel Xeon).", "HSE06 levels in VASP, 3 runs (134 to 136 atoms): 43 to 61 s each on 16 vCPUs (AMD EPYC).", "r²SCAN optical spectrum in VASP, 3 runs (134 to 136 atoms): 177 to 408 s each on 16 vCPUs (AMD EPYC)."]}